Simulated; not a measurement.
{"formula": "DyNbO4", "space_group": "I4_1/a", "property": "Bader charges", "method": {"name": "r²SCAN, with Bader's analysis of the density", "program": "our DFT code", "known_error": "In our tests on ten compounds of lanthanides with 4f in the core, our DFT code's charge on the lanthanide was 0.03 to 0.08 e higher than VASP's, and no other element's differed by more."}, "notes": ["A Bader charge is not an oxidation state: in a salt it's usually smaller, and in an alloy it also counts how the atoms share the space.", "Our own script averages the atoms' charges, and gives any maximum of the density on a bond between two like atoms of a non-metal or metalloid to those atoms.", "The remaining notes are on the crystal's structure and ground state.", "Dy is calculated as trivalent, with its 4f electrons held in the core, so their moment and levels are left out. Its PAW file is pslibrary's, regenerated with an added f projector that was set by agreement with VASP.", "The gap in r²SCAN is usually too narrow, but the 4f levels that are left out, above all Pr's and Tb's, can really lie inside a wide gap, and make the real one narrower still."], "structure": {"origin_choice": 2, "cell": {"a": 5.191, "c": 10.965}, "sites": [["Dy", "4a", 0, 0.25, 0.125], ["Nb", "4b", 0, 0.25, 0.625], ["O", "16f", 0.1778, 0.0003, 0.2852]], "relaxed_in": "r²SCAN", "starting_structure": "a calculated one from the Materials Project"}, "values": {"mean_charges_e": {"Dy": 2.27, "Nb": 2.79, "O": -1.27}, "mean_basin_volumes_Å3": {"Dy": 12.7, "Nb": 9.7, "O": 12.9}}, "ground_state": {"method": "r²SCAN", "program": "our DFT code", "energy_above_hull_meV_per_atom": 0, "magnetic_order_without_4f_moments": "none"}, "run_times": {"this_property": ["Our DFT code, r²SCAN single point with Bader charges (12 atoms, 245 k-points): 12 s on 4 vCPUs (AMD EPYC)."]}}